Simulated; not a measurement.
{"formula": "BeAs2", "space_group": "C2/c", "property": "surface energy and band edges", "of": {"face": "(1 1 -1)", "termination": "Be3As3, with 4 As at 0.73 Å beneath it as cut"}, "method": {"name": "r²SCAN on a slab, with HSE06 for the band edges that are marked so", "program": "dft", "known_error": "In our tests on ten faces, ionisation energies were on average 0.4 eV off in HSE06 and 0.8 in r²SCAN, and up to 1.1 and 1.7 too low (MgO), and seven faces' affinities 0.3 and 0.4 eV off on average, and up to 0.9 and 1.2; the surface energy is untested."}, "notes": ["The cut breaks 8.1 Be–As (2.24 to 2.27 Å) bonds per nm², for the two new faces together.", "The slab is bare and stoichiometric. A learned potential (PET-OMat) chose its cut and starting positions, from which r²SCAN relaxed it, with its middle held. A reconstruction may have been missed."], "values": {"surface_energy_J_per_m2": 0.71, "ionisation_energy_eV": 4.84, "electron_affinity_eV": 4.2, "ionisation_energy_hse06_eV": 5.06, "electron_affinity_hse06_eV": 4.05, "gap_at_face_eV": 0.63, "tensile_surface_stress_averaged_over_directions_N_per_m": 0.3, "outer_atoms_move_out_from_slab_middle_A": {"Be": -0.48, "As": 0.19}}, "structure": {"cell": {"a": 10.694, "b": 10.692, "c": 8.369, "beta": 108.61}, "sites": [["Be", "8f", 0.0826, 0.1862, 0.0755], ["Be", "8f", 0.17, 0.4389, 0.4242], ["As", "4e", 0, 0.0746, 0.25], ["As", "4e", 0, 0.5503, 0.25], ["As", "8f", 0.0798, 0.3125, 0.5705], ["As", "8f", 0.1691, 0.0627, 0.9273], ["As", "8f", 0.2381, 0.3122, 0.2504]], "relaxed_in": "r²SCAN", "starting_structure": "a guess, made by putting other elements into another crystal's structure, and relaxing or resizing it with learned potentials", "slab": {"atoms": 72, "thickness_A": 18.5, "surface_cell": {"a": 7.56, "b": 9.93, "gamma": 101.0}}}, "ground_state": {"method": "r²SCAN", "program": "dft", "energy_above_hull_meV_per_atom": 0, "magnetic_order": "none"}, "notes_on_the_results": {"notes": ["The remaining notes are on the crystal's structure and ground state.", "At its size, the gap in r²SCAN is typically 20 to 40% too narrow, by our tests, and can be under half the real one."]}, "run_times": {"this_property": ["The learned potential PET-OMat, first guess at the structure, which DFT may not use (24 atoms): 9 s on 4 vCPUs (AMD EPYC).", "The learned potential PET-OMat, screening and relaxations of candidate slabs, 4 runs: from 2.5 min (at most 128 atoms, 1 face) to 14 min (at most 128 atoms, 13 faces) on 16 vCPUs (AMD EPYC), summing to 26 min.", "r²SCAN relaxation in a fixed cell, 6 runs (9 k-points, cell with vacuum): from 19 s (48 atoms, 5 steps) to 52 s (72 atoms, 4 steps) on 16 vCPUs (AMD EPYC), summing to 3.8 min.", "r²SCAN single point, 12 runs: from 13 s (48 atoms, 6 k-points, cell with vacuum) to 74 s (72 atoms, 16 k-points, cell with vacuum) on 16 vCPUs (AMD EPYC), summing to 5.8 min.", "r²SCAN single point with band energies, 3 runs (72 atoms, cell with vacuum): from 67 s (12 k-points, bands at 17 k-points) to 1.8 min (16 k-points, bands at 20 k-points) on 16 vCPUs (AMD EPYC), summing to 4.5 min.", "r²SCAN single point with band energies (24 atoms, 45 k-points, bands at 1 k-point): 21 s on 4 vCPUs (AMD EPYC).", "HSE06 single point with band energies, 2 runs (24 atoms, 45 k-points): 38 s (bands at 2 k-points) and 39 s (bands at 1 k-point) on 32 vCPUs (AMD EPYC).", "HSE06 single point, 3 runs (48 atoms, cell with vacuum): from 87 s (6 k-points) to 2.3 min (9 k-points) on 16 vCPUs (AMD EPYC), summing to 5.7 min.", "Together these used 13 vCPU-hours.", "These runs were for 3 cuts of its faces together."]}}